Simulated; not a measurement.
{"formula": "Sc4Rh2InGa", "space_group": "R-3m", "property": "plasma frequency and Fermi velocity", "method": {"name": "r²SCAN", "program": "The DFT code and BoltzTraP2 26.3.1", "known_error": "In our tests on 28 metals, its plasma frequencies missed the measured ones by 13% in the median and were mostly too high, most of all in the magnets Fe and FeSn, at 1.7 and 2.6 times the measured."}, "notes": ["BoltzTraP2 interpolated the bands from 396 irreducible k-points. The sums over the Fermi surface are at 300 K, without spin–orbit coupling. The plasma frequency is Drude's, unscreened. All electrons are taken to have one mean free path λ, which isn't calculated. Correlations that make electrons heavier are left out."], "values": {"plasma_frequency_eV": 4.76, "rms_fermi_velocity_1e5_m_per_s": 5.64, "resistivity_times_mean_free_path_1e-16_ohm_m2": 12.5, "lowest_plasma_frequency_eV": 4.75, "highest_plasma_frequency_eV": 4.77, "resistivity_times_mean_free_path_along_best_axis_1e-16_ohm_m2": 12.5, "resistivity_times_mean_free_path_along_worst_axis_1e-16_ohm_m2": 12.6}, "structure": {"cell": {"a": 4.711, "c": 23.104}, "sites": [["Sc", "6c", 0, 0, 0.1284], ["Sc", "6c", 0, 0, 0.3787], ["Rh", "6c", 0, 0, 0.2513], ["In", "3a", 0, 0, 0], ["Ga", "3b", 0, 0, 0.5]], "relaxed_in": "r²SCAN", "starting_structure": "a calculated one from the Alexandria database"}, "ground_state": {"method": "r²SCAN", "program": "dft", "energy_above_hull_meV_per_atom": 102, "magnetic_order": "none"}, "notes_on_the_results": {"notes": ["The plasma frequency is 4.77 eV in the ab plane and 4.75 along c, with a root mean square of 4.76. On their own k-mesh, these sums have 0.51 states per eV and atom at the Fermi level.", "The resistivity times λ is 12.5 × 10⁻¹⁶ Ω m² in the ab plane and 12.6 along c, with a harmonic mean of 12.5."]}, "run_times": {"this_property": ["r²SCAN single point with band energies, 2 runs (8 atoms, 338 k-points): 14 s (bands at 58 k-points) and 25 s (bands at 144 k-points) on 4 vCPUs (Intel Xeon).", "r²SCAN single point with band energies, 3 runs (8 atoms, 338 k-points): from 8 s (bands at 320 k-points) to 25 s (bands at 396 k-points) on 16 vCPUs, summing to 41 s.", "BoltzTraP2, band interpolation and Boltzmann transport, 3 runs (8 atoms, 5 bands): from 5 s (58 irreducible k-points) to 5 s (396 irreducible k-points) on 4 vCPUs (Intel Xeon), summing to 15 s.", "Together these used 15 vCPU-minutes."]}}